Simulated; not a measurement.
{"formula": "Li2Cr(PO4)2", "space_group": "Cc", "property": "relaxed structure and formation energy", "method": {"name": "r²SCAN+U (U = 1 eV on Cr)", "program": "dft", "known_error": "On oxides and halides with a U in our tests, it missed measured formation enthalpies by 0.03 eV per atom and volumes by 1% on average. Its competing phases and elements may have used any of our builds. Put on one zero, their energies agreed within 0.13 meV per atom in nine of ten, but about one magnetic run in fifty ended in another state."}, "notes": ["A learned potential took the relaxation's first steps, and DFT finished it. No distortion of lower symmetry was looked for, except any that an order of spins or orbitals brings, so the crystal may be unstable against one.", "The hull is built from a list of measured and predicted phases of these elements, in the same method. Most of those were relaxed by a learned potential and then loosely by DFT, which in a few left the potential's cell as it was.", "The energies of the metals with a U, and of O₂, F₂ and Cl₂, each have a shift that is fitted to measured formation enthalpies.", "A label such as Li1 counts that element's sites, in the structure's order.", "The formation energy is relative to bcc Li, Cr's fitted energy, black P (measured enthalpies usually start from red P or else from white P, which lies higher) and O₂'s fitted energy.", "r²SCAN+U can choose the wrong magnetic order, or give one to a crystal that really has none."], "caution": "Some of these results are doubtful; see the notes after them.", "structure": {"cell": {"a": 8.803, "b": 4.687, "c": 15.284, "beta": 98.74}, "sites": [["Li", "4a", 0, 0.177, 0], ["Li", "4a", 0.1789, 0.2183, 0.3821], ["Cr", "4a", 0.1302, 0.2898, 0.1924], ["P", "4a", 0.2798, 0.1902, 0.5892], ["P", "4a", 0.4842, 0.2676, 0.295], ["O", "4a", 0.0265, 0.0363, 0.722], ["O", "4a", 0.0315, 0.0993, 0.885], ["O", "4a", 0.0757, 0.4834, 0.2914], ["O", "4a", 0.1749, 0.0747, 0.0906], ["O", "4a", 0.2367, 0.4021, 0.6585], ["O", "4a", 0.2658, 0.3165, 0.4975], ["O", "4a", 0.3127, 0.1845, 0.278], ["O", "4a", 0.4482, 0.0919, 0.6147]], "relaxed_in": "r²SCAN+U (U = 1 eV on Cr)", "before_relaxation": {"source": "a calculated one from the Alexandria database", "space_group": "Cc", "cell": {"a": 8.913, "b": 4.769, "c": 15.554, "beta": 98.48}, "sites": [["Li", "4a", 0, 0.1733, 0], ["Li", "4a", 0.177, 0.2236, 0.3813], ["Cr", "4a", 0.1293, 0.2913, 0.1919], ["P", "4a", 0.2794, 0.1911, 0.588], ["P", "4a", 0.4831, 0.2716, 0.2953], ["O", "4a", 0.0254, 0.0353, 0.7223], ["O", "4a", 0.0317, 0.0985, 0.8845], ["O", "4a", 0.0716, 0.488, 0.2908], ["O", "4a", 0.176, 0.072, 0.0904], ["O", "4a", 0.2365, 0.4003, 0.6572], ["O", "4a", 0.2647, 0.3146, 0.497], ["O", "4a", 0.3115, 0.1955, 0.2792], ["O", "4a", 0.4476, 0.0977, 0.6128]]}}, "values": {"formation_energy_eV_per_atom": -2.417, "energy_above_hull_meV_per_atom": 52, "band_gap_eV": 0.29, "gap_is_direct": true, "least_direct_gap_eV": 0.29, "density_g_per_cm3": 2.73, "volume_Å3_per_atom": 11.99, "magnetic_order": "ferromagnetic", "kind_of_order_is_decided_in_this_method": false, "net_moment_μB_per_formula_unit": 2.0, "dimensions_of_bonding": 3, "is_polar": true, "nearest_neighbours_Å": {"P–O": 1.51, "Cr–O": 1.84, "Li–O": 1.86}, "neighbours": {"Li1 and Li2": "4 O at 1.86 to 2.17 Å [LiO₄, with angles of 71 to 161°]", "Cr": "6 O at 1.84 to 1.97 Å [CrO₆ octahedron, angles 82 to 99°]", "P1 and P2": "4 O at 1.51 to 1.56 Å", "O1 and O5": "1 P at 1.54 Å and 1 Cr at 1.84 to 1.87 Å (P–O–Cr 148 to 153°)", "O2 and O6": "1 P at 1.51 Å and 2 Li at 1.86 to 2.06 Å", "O3, O4, O7 and O8": "1 P at 1.54 to 1.56 Å, 1 Cr at 1.89 to 1.97 Å and 1 Li at 1.97 to 2.17 Å"}, "shortest_distances_of_other_pairs_Å": {"Li–Cr": 2.89, "Li–Li": 3.15}, "lowest_mixture_of_other_formulas": [{"formula": "LiCrP2O7", "space_group": "P2_1", "share_of_atoms": 0.688, "formation_energy_eV_per_atom": -2.537, "structure_is_from": "the Materials Project"}, {"formula": "Li3PO4", "space_group": "Pmn2_1", "share_of_atoms": 0.231, "formation_energy_eV_per_atom": -2.662, "structure_is_from": "the Materials Project"}, {"formula": "LiCr3O8", "space_group": "Pnnm", "share_of_atoms": 0.058, "formation_energy_eV_per_atom": -1.922, "structure_is_from": "the Materials Project"}, {"formula": "O2", "share_of_atoms": 0.024}], "energy_above_that_mixture_meV_per_atom": 52}, "notes_on_the_results": {"notes": ["Through its 4 O, Li1 shares edges with 1 Cr and 1 P, and corners with 2 Li (Li–O–Li 107 to 111°) and 2 P. Through its 4 O, Li2 shares an edge with 1 Cr, and corners with 2 Li (Li–O–Li 107 to 111°) and 4 P. Through its 6 O, Cr shares edges with 2 Li, and corners with 6 P. Through its 4 O, P1 shares an edge with 1 Li, and corners with 2 Li and 3 Cr. Through its 4 O, P2 shares corners with 4 Li and 3 Cr.", "Another structure of this formula, one from the Materials Project in space group P-3, lies 19 meV per atom above the crystal.", "The magnetic order is undecided, since the lowest states are too close to rank with confidence.", "Occupations of the d shells' natural orbitals, out of 1 for each spin, with U = 1 eV on Cr: Cr, majority 0.98, 0.96, 0.44, 0.38, 0.33 and minority 0.31, 0.29, 0.19, 0.14, 0.11.", "The electrons with a U may settle in several states, and this is the lowest that a search found in this cell.", "The band gap is direct, at the zone-boundary point k = (1, 0, 0). Both edges of the gap belong to the majority spin. Here k is in the reciprocal axes of the conventional cell.", "In our tests on oxides of tetravalent or pentavalent Cr, so narrow a gap in r²SCAN with a U was typically a quarter of HSE06's. So it may be several times too narrow, though the only one that we could set against measurement was too wide."]}, "run_times": {"relaxation_and_ground_state": ["The learned potential PET-OMat, first guess at the structure, which DFT may not use (26 atoms): 11 s on 4 vCPUs (Intel Xeon).", "r²SCAN+U single point, 12 runs (26 atoms): from 22 s (16 k-points, spin-polarised, light settings) to 74 s (30 k-points, spin-polarised) on 4 vCPUs (Intel Xeon), summing to 9.0 min.", "r²SCAN+U single point, 25 runs (spin-polarised): from 16 s (26 atoms, 48 k-points, light settings) to 4.1 min (104 atoms, 32 k-points) on 16 vCPUs, summing to 23 min.", "r²SCAN+U search for the lowest filling of the orbitals, 2 runs (26 atoms, 9 k-points, spin-polarised, light settings): 36 s to 6.6 min each on 4 vCPUs (Intel Xeon).", "r²SCAN+U relaxation, 3 runs (spin-polarised): from 84 s (26 atoms, 60 k-points, 12 steps) to 4.0 min (104 atoms, 15 k-points, 8 steps) on 16 vCPUs (Intel Xeon), summing to 7.6 min.", "r²SCAN+U single point with band energies, 3 runs (26 atoms, 128 k-points, spin-polarised): from 43 s (bands at 19 k-points) to 1.8 min (bands at 146 k-points) on 16 vCPUs (Intel Xeon), summing to 3.3 min.", "Together these used 10 vCPU-hours."]}}